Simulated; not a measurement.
{"series": "A molecule breaks one of a surface atom's bonds (the etchant: Br₂; the proton's relay: none; the surface: Si(100)-(2×1), with one H on each dimer atom; the site: 1; the atom's end groups: H; the atom's bonds to the solid: 3; the kind of bond: one to the solid)", "what_changes": "the bond", "about": "These values are gathered from the members' own records, and the series may have further members that aren't given here. A pair of members is compared in the methods that have both. The methods disagree on it if two put it in opposite orders, each by more than any stated margin, and it's otherwise too close to tell if one is within that margin. Signs are counted likewise. A percentage is null where the mean size is within the margin. Agreement between methods doesn't show that they're right.", "quantities": [{"quantity": "the adsorption energy, in eV", "methods_and_checks": ["Plane-wave PAW DFT on slabs in the DFT code, with no zero-point terms. A learned potential proposed the structures, r²SCAN+rVV10 converged them, and any other method is a single point on those. Where 17 saddles from the same search were set against experiments, mostly for small molecules on silicon and metals, r²SCAN+rVV10's energy from the gas was off by 0.38 eV on average (70% of their mean size), and too low in 16. Against seven measured activation energies of eliminations from silanes, halodisilanes and germanes in the gas, r²SCAN+rVV10 with zero-point terms was off by 0.18 eV on average (8%), and missed our mark on the changes between like reactions (0.28 eV off, or about 100% of their mean size). On those molecules ωB97M-V (7%) and CCSD(T) (5%) met our marks. The highest step of one atom's removal didn't predict the measured activation energies of eight whole etches of Si and SiO₂, and missed our mark. Three of those, all by halogens or their atoms, had a stage for which no path to a stable product was found, and the other five were off by 0.8 eV on average (about 80%). RPBE has no dispersion term, so can put a state that dispersion binds, as it does a large adsorbed molecule, far too high. The methods' agreement is therefore also counted without it."], "members": [{"member": "to *Si (a back bond)", "note": "Its own record lists a doubt. A search for the etchant's first reaction there has a record of its own.", "r²SCAN+rVV10": -0.36, "HSE06-D3(BJ)": -0.43, "rev-vdW-DF2": -0.39, "RPBE": 0.08, "ωB97M-V": -0.21}, {"member": "to *SiH (a dimer bond)", "note": "Its own record lists a doubt.", "r²SCAN+rVV10": -0.36, "HSE06-D3(BJ)": -0.43, "rev-vdW-DF2": -0.39, "RPBE": 0.08, "ωB97M-V": -0.22}], "agreement": {"margin": 0.03, "all methods but RPBE": {"on_each_member's_sign": {"agree": 2, "disagree": 0}, "on_each_pair's_order": {"agree": 0, "disagree": 0, "too_close_to_tell": 1}}, "all methods": {"on_each_member's_sign": {"agree": 0, "disagree": 2}, "on_each_pair's_order": {"agree": 0, "disagree": 0, "too_close_to_tell": 1}}, "HSE06-D3(BJ) against r²SCAN+rVV10": {"on_each_member's_sign": {"agree": 2, "disagree": 0}, "on_each_pair's_order": {"agree": 0, "disagree": 0, "too_close_to_tell": 1}, "mean_difference": -0.07, "mean_absolute_difference_as_percent_of_the_mean_size": 19.4, "mean_absolute_difference_in_changes_between_members_as_percent_of_their_mean_size": null}, "rev-vdW-DF2 against r²SCAN+rVV10": {"on_each_member's_sign": {"agree": 2, "disagree": 0}, "on_each_pair's_order": {"agree": 0, "disagree": 0, "too_close_to_tell": 1}, "mean_difference": -0.03, "mean_absolute_difference_as_percent_of_the_mean_size": 8.3, "mean_absolute_difference_in_changes_between_members_as_percent_of_their_mean_size": null}, "ωB97M-V against r²SCAN+rVV10": {"on_each_member's_sign": {"agree": 2, "disagree": 0}, "on_each_pair's_order": {"agree": 0, "disagree": 0, "too_close_to_tell": 1}, "mean_difference": 0.145, "mean_absolute_difference_as_percent_of_the_mean_size": 40.3, "mean_absolute_difference_in_changes_between_members_as_percent_of_their_mean_size": null}, "RPBE against r²SCAN+rVV10": {"on_each_member's_sign": {"agree": 0, "disagree": 2}, "on_each_pair's_order": {"agree": 0, "disagree": 0, "too_close_to_tell": 1}, "mean_difference": 0.44, "mean_absolute_difference_as_percent_of_the_mean_size": 122.2, "mean_absolute_difference_in_changes_between_members_as_percent_of_their_mean_size": null}}}, {"quantity": "the reaction energy, in eV", "methods_and_checks": ["Plane-wave PAW DFT on slabs in the DFT code, with no zero-point terms. A learned potential proposed the structures, r²SCAN+rVV10 converged them, and any other method is a single point on those. Where 17 saddles from the same search were set against experiments, mostly for small molecules on silicon and metals, r²SCAN+rVV10's energy from the gas was off by 0.38 eV on average (70% of their mean size), and too low in 16. Against seven measured activation energies of eliminations from silanes, halodisilanes and germanes in the gas, r²SCAN+rVV10 with zero-point terms was off by 0.18 eV on average (8%), and missed our mark on the changes between like reactions (0.28 eV off, or about 100% of their mean size). On those molecules ωB97M-V (7%) and CCSD(T) (5%) met our marks. The highest step of one atom's removal didn't predict the measured activation energies of eight whole etches of Si and SiO₂, and missed our mark. Three of those, all by halogens or their atoms, had a stage for which no path to a stable product was found, and the other five were off by 0.8 eV on average (about 80%). RPBE has no dispersion term, so can put a state that dispersion binds, as it does a large adsorbed molecule, far too high. The methods' agreement is therefore also counted without it."], "members": [{"member": "to *Si (a back bond)", "note": "Its own record lists a doubt. A search for the etchant's first reaction there has a record of its own. It's to the lowest product found. The first search's product gives -1.18 eV in r²SCAN+rVV10.", "r²SCAN+rVV10": -1.31, "HSE06-D3(BJ)": -1.42, "rev-vdW-DF2": -1.21, "RPBE": -0.31, "ωB97M-V": -1.44}, {"member": "to *SiH (a dimer bond)", "note": "Its own record lists a doubt. It's to the lowest product found. The path's own is -2.66 eV in r²SCAN+rVV10. ", "r²SCAN+rVV10": -2.86, "HSE06-D3(BJ)": -2.97, "rev-vdW-DF2": -2.63, "RPBE": -1.92, "ωB97M-V": -2.97}], "agreement": {"margin": 0.03, "all methods but RPBE": {"on_each_member's_sign": {"agree": 2, "disagree": 0}, "on_each_pair's_order": {"agree": 1, "disagree": 0}}, "all methods": {"on_each_member's_sign": {"agree": 2, "disagree": 0}, "on_each_pair's_order": {"agree": 1, "disagree": 0}}, "HSE06-D3(BJ) against r²SCAN+rVV10": {"on_each_member's_sign": {"agree": 2, "disagree": 0}, "on_each_pair's_order": {"agree": 1, "disagree": 0}, "mean_difference": -0.11, "mean_absolute_difference_as_percent_of_the_mean_size": 5.3, "mean_absolute_difference_in_changes_between_members_as_percent_of_their_mean_size": 0.0}, "rev-vdW-DF2 against r²SCAN+rVV10": {"on_each_member's_sign": {"agree": 2, "disagree": 0}, "on_each_pair's_order": {"agree": 1, "disagree": 0}, "mean_difference": 0.165, "mean_absolute_difference_as_percent_of_the_mean_size": 7.9, "mean_absolute_difference_in_changes_between_members_as_percent_of_their_mean_size": 8.4}, "ωB97M-V against r²SCAN+rVV10": {"on_each_member's_sign": {"agree": 2, "disagree": 0}, "on_each_pair's_order": {"agree": 1, "disagree": 0}, "mean_difference": -0.12, "mean_absolute_difference_as_percent_of_the_mean_size": 5.8, "mean_absolute_difference_in_changes_between_members_as_percent_of_their_mean_size": 1.3}, "RPBE against r²SCAN+rVV10": {"on_each_member's_sign": {"agree": 2, "disagree": 0}, "on_each_pair's_order": {"agree": 1, "disagree": 0}, "mean_difference": 0.97, "mean_absolute_difference_as_percent_of_the_mean_size": 46.5, "mean_absolute_difference_in_changes_between_members_as_percent_of_their_mean_size": 3.9}}}]}